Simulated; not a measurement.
{"material": "monolayer MoSSe (S side down) on Ru(11-20)", "family": "contacts to monolayer semiconductors", "design": {"channel": "S-down-MoSSe", "contact": "Ru", "face": "(11-20)"}, "system": "monolayer MoSSe (S side down) on Ru(11-20)", "channel": "MoSSe (S side down)", "contact": "Ru", "contact_structure": "hcp", "contact_face": "(11-20)", "method": "One unstrained sheet on a slab of the contact, relaxed in r²SCAN+rVV10 by our DFT code, with 0.1 eV of Gaussian smearing, from a structure that the learned potential PET-MAD had chosen and relaxed. The free sheet's HSE06 band edges, with spin–orbit shifts from r²SCAN in VASP, are placed by the electrostatic potential at the sheet's innermost atoms. The values are the cells' weighted mean.", "check_against_measurements": {"summary": "Against published spectra of 18 monolayers on clean conductors (such as those of Bruix et al.), hole barriers were 0.20 eV off (root mean square, and 0.64 at worst), and the change from one channel to another 0.13 eV off, while three monolayer transistors' electron barriers (Xing et al. and Liu et al.) were 0.16 to 0.63 eV under the calculated ones. The change from one contact to another is much less sure: in those spectra it was 0.23 eV off, no better than predicting no change (0.20), and in devices, mostly of thicker flakes that were calculated as one sheet, it was 0.34 eV off against 0.42, a gain that rests on one laboratory's series, with only 5 of 14 large calculated changes measured at half their size or more. One more measured contact gave no result, as its relaxation didn't settle. A later comparison, with one spectrum each of MoSSe, WSSe, PtTe₂, phosphorene, arsenene and PbI₂ (such as that of Sakano et al.), was worse: their hole barriers were 0.38 eV off (0.73 for phosphorene), and a change of channel 0.41 eV, against 0.73 for predicting none. Beyond those, only the dichalcogenides of Mo and W, PtSe₂, InSe and GaSe were compared. The other properties, the metallic compounds and most of the other contacts weren't.", "properties": {"electron barrier": {"bar": "missed, with an error of 0.23 eV in a change of contact in spectra, against 0.20 for predicting no change, though it met the bar in devices and, over all the spectra, for a change of channel", "least_change_taken_as_resolved": "0.45 eV"}, "hole barrier": {"bar": "missed, with an error of 0.23 eV in a change of contact in spectra, against 0.20 for predicting no change, though it met the bar in devices and, over all the spectra, for a change of channel", "least_change_taken_as_resolved": "0.45 eV"}}, "failed": {"a barrier's change between two contacts, against spectra": "an error in a change of 0.23 eV, against a bar of 0.40 and 0.20 for predicting no change, though it beat that against devices"}}, "limits": "This is an ideal, clean and static contact to an undoped sheet, unlike a metal that is evaporated straight onto one. The free sheet's edges are moved rigidly, which leaves out the contact's screening of the gap and the mixing of their states. Barriers read from transistors can be far lower. Only pure Fe, Co and Ni have spin, and no charge density wave is looked for, though a contact's free top layer can relax into one. The sheet can shift one thin slab's work function by up to about 0.3 eV.", "notes": ["its edges are moved with the potential at its middle, so once carriers enter a band that lies on one side, the barriers can be off by about 0.3 eV"], "caution": "Some of these results are doubtful; see the notes after them.", "definitions": "The electron barrier is the sheet's conduction edge less the Fermi level, and the hole barrier the Fermi level less its valence edge. The spacing is between the two facing planes of atoms. The work of separation parts the two without letting either relax.", "free_sheet": {"structure": "Janus 2H", "lattice_A": [3.237, 3.237], "ionisation_energy_eV": 6.376, "electron_affinity_eV": 4.429}, "values": {"electron_barrier_eV": 0.87, "hole_barrier_eV": 1.077, "work_function_of_slab_underside_eV": 4.456, "vacuum_level_change_on_adding_sheet_eV": -0.035, "rigid_work_of_separation_J_per_m2": 2.239, "spacing_between_outer_planes_A": 1.874}, "cells": [{"contact_thickness": "6 planes", "contact_strains": [0.0396, -0.0113], "area_A2": 81.65, "weight": 0.5, "values": {"electron_barrier_eV": 0.868, "hole_barrier_eV": 1.079, "work_function_of_slab_underside_eV": 4.508, "vacuum_level_change_on_adding_sheet_eV": -0.088, "rigid_work_of_separation_J_per_m2": 2.222, "spacing_between_outer_planes_A": 1.873}, "largest_force_eV_per_A": 0.01, "structure_from_learned_potential": {"cell_A": [[9.71, 0.0, 0.0], [-4.855, 8.409, 0.0], [0.0, 0.0, 25.859]], "symbols": ["Mo", "S", "Se", "Mo", "S", "Se", "Mo", "S", "Se", "Mo", "S", "Se", "Mo", "S", "Se", "Mo", "S", "Se", "Mo", "S", "Se", "Mo", "S", "Se", "Mo", "S", "Se", "Ru", "Ru", "Ru", "Ru", "Ru", "Ru", "Ru", "Ru", "Ru", "Ru", "Ru", "Ru", "Ru", "Ru", "Ru", "Ru", "Ru", "Ru", "Ru", "Ru", "Ru", "Ru", "Ru", "Ru", "Ru", "Ru", "Ru", "Ru", "Ru", "Ru", "Ru", "Ru", "Ru", "Ru", "Ru", "Ru", "Ru", "Ru", "Ru", "Ru", "Ru", "Ru", "Ru", "Ru", "Ru", "Ru", "Ru", "Ru"], "positions_A": [[7.862, -0.207, 17.154], [7.846, 1.622, 15.572], [7.903, 1.654, 18.852], [6.303, 2.603, 17.168], [6.351, 4.47, 15.627], [6.297, 4.478, 18.841], [4.694, 5.401, 17.13], [4.606, 7.303, 15.555], [4.66, 7.267, 18.816], [11.14, -0.208, 17.156], [11.124, 1.644, 15.576], [11.165, 1.683, 18.79], [9.497, 2.57, 17.143], [9.543, 4.459, 15.657], [9.542, 4.448, 18.831], [7.918, 5.422, 17.171], [7.904, 7.292, 15.626], [7.903, 7.286, 18.854], [14.378, -0.21, 17.159], [14.457, 1.624, 15.54], [14.363, 1.679, 18.808], [12.785, 2.612, 17.091], [12.798, 4.539, 15.543], [12.798, 4.449, 18.804], [11.172, 5.407, 17.163], [11.109, 7.25, 15.627], [11.132, 7.263, 18.859], [0.062, -0.011, 13.483], [-2.465, 4.227, 13.493], [3.61, 2.097, 13.533], [1.23, 6.34, 13.501], [3.862, 5.883, 13.586], [6.33, 1.741, 13.581], [-2.219, 8.047, 13.485], [0.149, 3.927, 13.454], [-3.643, 6.274, 12.243], [-1.202, 2.078, 12.23], [4.882, -0.003, 12.252], [2.442, 4.192, 12.229], [5.042, 3.853, 12.246], [2.635, 8.069, 12.25], [-1.027, 5.991, 12.243], [1.402, 1.79, 12.215], [-2.428, 4.204, 10.892], [0.0, 0.0, 10.892], [1.214, 6.307, 10.892], [3.641, 2.102, 10.892], [6.271, 1.752, 10.892], [3.844, 5.956, 10.892], [0.202, 3.854, 10.892], [-2.225, 8.059, 10.892], [-1.214, 2.102, 9.566], [-3.641, 6.307, 9.566], [2.428, 4.204, 9.566], [4.855, 0.0, 9.566], [2.63, 8.059, 9.566], [5.057, 3.854, 9.566], [1.416, 1.752, 9.566], [-1.012, 5.956, 9.566], [0.0, 0.0, 8.196], [-2.428, 4.204, 8.196], [3.641, 2.102, 8.196], [1.214, 6.307, 8.196], [3.844, 5.956, 8.196], [6.271, 1.752, 8.196], [-2.225, 8.059, 8.196], [0.202, 3.854, 8.196], [-3.641, 6.307, 7.0], [-1.214, 2.102, 7.0], [4.855, 0.0, 7.0], [2.428, 4.204, 7.0], [5.057, 3.854, 7.0], [2.63, 8.059, 7.0], [-1.012, 5.956, 7.0], [1.416, 1.752, 7.0]]}, "structure_after_dft": {"cell_A": [[9.71, 0.0, 0.0], [-4.855, 8.409, 0.0], [0.0, 0.0, 25.859]], "symbols": ["Mo", "S", "Se", "Mo", "S", "Se", "Mo", "S", "Se", "Mo", "S", "Se", "Mo", "S", "Se", "Mo", "S", "Se", "Mo", "S", "Se", "Mo", "S", "Se", "Mo", "S", "Se", "Ru", "Ru", "Ru", "Ru", "Ru", "Ru", "Ru", "Ru", "Ru", "Ru", "Ru", "Ru", "Ru", "Ru", "Ru", "Ru", "Ru", "Ru", "Ru", "Ru", "Ru", "Ru", "Ru", "Ru", "Ru", "Ru", "Ru", "Ru", "Ru", "Ru", "Ru", "Ru", "Ru", "Ru", "Ru", "Ru", "Ru", "Ru", "Ru", "Ru", "Ru", "Ru", "Ru", "Ru", "Ru", "Ru", "Ru", "Ru"], "positions_A": [[8.076, -0.62, 17.068], [8.153, 1.113, 15.302], [8.104, 1.25, 18.719], [6.522, 2.169, 17.006], [6.518, 4.095, 15.585], [6.494, 4.025, 18.732], [4.863, 4.963, 17.048], [4.798, 6.872, 15.502], [4.871, 6.842, 18.734], [11.356, -0.643, 17.04], [11.354, 1.154, 15.313], [11.386, 1.247, 18.671], [9.729, 2.089, 17.011], [9.767, 3.997, 15.62], [9.744, 3.985, 18.73], [8.126, 5.015, 17.089], [8.139, 6.889, 15.526], [8.086, 6.858, 18.793], [14.563, -0.619, 17.107], [14.639, 1.186, 15.479], [14.587, 1.293, 18.704], [12.99, 2.179, 16.97], [13.02, 4.115, 15.34], [12.989, 3.989, 18.722], [11.394, 4.956, 17.086], [11.288, 6.846, 15.617], [11.339, 6.83, 18.787], [-0.026, 0.054, 13.642], [-2.438, 4.243, 13.525], [3.551, 2.201, 13.812], [1.245, 6.308, 13.51], [3.881, 5.865, 13.606], [6.346, 1.708, 13.707], [-2.205, 8.015, 13.566], [0.145, 3.954, 13.46], [-3.63, 6.262, 12.26], [-1.2, 2.064, 12.26], [4.897, -0.036, 12.271], [2.445, 4.189, 12.259], [5.032, 3.864, 12.263], [2.632, 8.08, 12.262], [-1.05, 6.013, 12.242], [1.396, 1.798, 12.274], [-2.428, 4.204, 10.949], [0.0, 0.0, 10.949], [1.214, 6.307, 10.949], [3.641, 2.102, 10.949], [6.271, 1.752, 10.949], [3.844, 5.956, 10.949], [0.202, 3.854, 10.949], [-2.225, 8.059, 10.949], [-1.214, 2.102, 9.618], [-3.641, 6.307, 9.618], [2.428, 4.204, 9.618], [4.855, 0.0, 9.618], [2.63, 8.059, 9.618], [5.057, 3.854, 9.618], [1.416, 1.752, 9.618], [-1.012, 5.956, 9.618], [0.0, 0.0, 8.263], [-2.428, 4.204, 8.263], [3.641, 2.102, 8.263], [1.214, 6.307, 8.263], [3.844, 5.956, 8.263], [6.271, 1.752, 8.263], [-2.225, 8.059, 8.263], [0.202, 3.854, 8.263], [-3.641, 6.307, 7.028], [-1.214, 2.102, 7.028], [4.855, 0.0, 7.028], [2.428, 4.204, 7.028], [5.057, 3.854, 7.028], [2.63, 8.059, 7.028], [-1.012, 5.956, 7.028], [1.416, 1.752, 7.028]]}}, {"contact_thickness": "7 planes", "contact_strains": [0.0396, -0.0113], "area_A2": 81.65, "weight": 0.5, "values": {"electron_barrier_eV": 0.872, "hole_barrier_eV": 1.075, "work_function_of_slab_underside_eV": 4.404, "vacuum_level_change_on_adding_sheet_eV": 0.018, "rigid_work_of_separation_J_per_m2": 2.255, "spacing_between_outer_planes_A": 1.875}, "largest_force_eV_per_A": 0.038, "structure_from_learned_potential": {"cell_A": [[9.71, 0.0, 0.0], [-4.855, 8.409, 0.0], [0.0, 0.0, 27.213]], "symbols": ["Mo", "S", "Se", "Mo", "S", "Se", "Mo", "S", "Se", "Mo", "S", "Se", "Mo", "S", "Se", "Mo", "S", "Se", "Mo", "S", "Se", "Mo", "S", "Se", "Mo", "S", "Se", "Ru", "Ru", "Ru", "Ru", "Ru", "Ru", "Ru", "Ru", "Ru", "Ru", "Ru", "Ru", "Ru", "Ru", "Ru", "Ru", "Ru", "Ru", "Ru", "Ru", "Ru", "Ru", "Ru", "Ru", "Ru", "Ru", "Ru", "Ru", "Ru", "Ru", "Ru", "Ru", "Ru", "Ru", "Ru", "Ru", "Ru", "Ru", "Ru", "Ru", "Ru", "Ru", "Ru", "Ru", "Ru", "Ru", "Ru", "Ru", "Ru", "Ru", "Ru", "Ru", "Ru", "Ru", "Ru", "Ru"], "positions_A": [[1.058, 3.296, 18.482], [0.97, 5.202, 16.907], [1.021, 5.16, 20.17], [-0.631, 6.095, 18.507], [-0.649, 7.922, 16.925], [-0.592, 7.955, 20.206], [-2.19, 8.904, 18.52], [-2.137, 10.773, 16.981], [-2.194, 10.781, 20.192], [4.285, 3.316, 18.524], [4.264, 5.188, 16.982], [4.266, 5.179, 20.209], [2.647, 6.095, 18.513], [2.63, 7.945, 16.933], [2.673, 7.987, 20.145], [1.004, 8.871, 18.497], [1.053, 10.756, 17.007], [1.05, 10.748, 20.185], [7.535, 3.297, 18.517], [7.469, 5.139, 16.981], [7.494, 5.154, 20.213], [5.885, 6.094, 18.513], [5.962, 7.927, 16.891], [5.871, 7.982, 20.161], [4.293, 8.916, 18.445], [4.308, 10.844, 16.897], [4.308, 10.752, 20.157], [-0.025, -0.012, 14.881], [-2.412, 4.258, 14.851], [3.588, 2.136, 14.845], [1.274, 6.288, 14.833], [3.864, 5.918, 14.839], [6.212, 1.84, 14.802], [-2.156, 8.042, 14.934], [0.218, 3.77, 14.939], [-3.615, 6.306, 13.593], [-1.2, 2.089, 13.572], [4.868, -0.022, 13.572], [2.423, 4.174, 13.584], [5.043, 3.887, 13.583], [2.619, 8.09, 13.562], [-1.006, 5.969, 13.589], [1.401, 1.751, 13.587], [-2.428, 4.204, 12.248], [0.0, 0.0, 12.248], [1.214, 6.307, 12.248], [3.641, 2.102, 12.248], [6.271, 1.752, 12.248], [3.844, 5.956, 12.248], [0.202, 3.854, 12.248], [-2.225, 8.059, 12.248], [-1.214, 2.102, 10.913], [-3.641, 6.307, 10.913], [2.428, 4.204, 10.913], [4.855, 0.0, 10.913], [2.63, 8.059, 10.913], [5.057, 3.854, 10.913], [1.416, 1.752, 10.913], [-1.012, 5.956, 10.913], [0.0, 0.0, 9.549], [-2.428, 4.204, 9.549], [3.641, 2.102, 9.549], [1.214, 6.307, 9.549], [3.844, 5.956, 9.549], [6.271, 1.752, 9.549], [-2.225, 8.059, 9.549], [0.202, 3.854, 9.549], [-3.641, 6.307, 8.212], [-1.214, 2.102, 8.212], [4.855, 0.0, 8.212], [2.428, 4.204, 8.212], [5.057, 3.854, 8.212], [2.63, 8.059, 8.212], [-1.012, 5.956, 8.212], [1.416, 1.752, 8.212], [-2.428, 4.204, 7.0], [0.0, 0.0, 7.0], [1.214, 6.307, 7.0], [3.641, 2.102, 7.0], [6.271, 1.752, 7.0], [3.844, 5.956, 7.0], [0.202, 3.854, 7.0], [-2.225, 8.059, 7.0]]}, "structure_after_dft": {"cell_A": [[9.71, 0.0, 0.0], [-4.855, 8.409, 0.0], [0.0, 0.0, 27.213]], "symbols": ["Mo", "S", "Se", "Mo", "S", "Se", "Mo", "S", "Se", "Mo", "S", "Se", "Mo", "S", "Se", "Mo", "S", "Se", "Mo", "S", "Se", "Mo", "S", "Se", "Mo", "S", "Se", "Ru", "Ru", "Ru", "Ru", "Ru", "Ru", "Ru", "Ru", "Ru", "Ru", "Ru", "Ru", "Ru", "Ru", "Ru", "Ru", "Ru", "Ru", "Ru", "Ru", "Ru", "Ru", "Ru", "Ru", "Ru", "Ru", "Ru", "Ru", "Ru", "Ru", "Ru", "Ru", "Ru", "Ru", "Ru", "Ru", "Ru", "Ru", "Ru", "Ru", "Ru", "Ru", "Ru", "Ru", "Ru", "Ru", "Ru", "Ru", "Ru", "Ru", "Ru", "Ru", "Ru", "Ru", "Ru", "Ru"], "positions_A": [[1.213, 2.852, 18.392], [1.147, 4.763, 16.849], [1.219, 4.728, 20.081], [-0.431, 5.672, 18.416], [-0.351, 7.408, 16.646], [-0.401, 7.547, 20.063], [-1.986, 8.467, 18.354], [-1.986, 10.388, 16.931], [-2.011, 10.324, 20.076], [4.477, 2.898, 18.432], [4.487, 4.78, 16.882], [4.436, 4.745, 20.138], [2.845, 5.657, 18.39], [2.848, 7.448, 16.658], [2.88, 7.546, 20.018], [1.224, 8.388, 18.355], [1.265, 10.292, 16.964], [1.238, 10.279, 20.076], [7.742, 2.842, 18.436], [7.639, 4.726, 16.964], [7.689, 4.716, 20.137], [6.06, 5.678, 18.454], [6.135, 7.482, 16.823], [6.08, 7.59, 20.05], [4.484, 8.474, 18.313], [4.512, 10.417, 16.685], [4.486, 10.283, 20.067], [-0.078, 0.093, 15.151], [-2.397, 4.231, 14.851], [3.622, 2.153, 14.873], [1.185, 6.346, 14.985], [3.878, 5.887, 14.911], [6.22, 1.854, 14.805], [-2.15, 8.017, 15.05], [0.242, 3.753, 14.951], [-3.613, 6.283, 13.61], [-1.201, 2.086, 13.598], [4.87, -0.028, 13.604], [2.436, 4.169, 13.598], [5.03, 3.897, 13.574], [2.615, 8.093, 13.622], [-1.01, 5.977, 13.597], [1.397, 1.755, 13.599], [-2.428, 4.204, 12.292], [0.0, 0.0, 12.292], [1.214, 6.307, 12.292], [3.641, 2.102, 12.292], [6.271, 1.752, 12.292], [3.844, 5.956, 12.292], [0.202, 3.854, 12.292], [-2.225, 8.059, 12.292], [-1.214, 2.102, 10.961], [-3.641, 6.307, 10.961], [2.428, 4.204, 10.961], [4.855, 0.0, 10.961], [2.63, 8.059, 10.961], [5.057, 3.854, 10.961], [1.416, 1.752, 10.961], [-1.012, 5.956, 10.961], [0.0, 0.0, 9.603], [-2.428, 4.204, 9.603], [3.641, 2.102, 9.603], [1.214, 6.307, 9.603], [3.844, 5.956, 9.603], [6.271, 1.752, 9.603], [-2.225, 8.059, 9.603], [0.202, 3.854, 9.603], [-3.641, 6.307, 8.273], [-1.214, 2.102, 8.273], [4.855, 0.0, 8.273], [2.428, 4.204, 8.273], [5.057, 3.854, 8.273], [2.63, 8.059, 8.273], [-1.012, 5.956, 8.273], [1.416, 1.752, 8.273], [-2.428, 4.204, 7.032], [0.0, 0.0, 7.032], [1.214, 6.307, 7.032], [3.641, 2.102, 7.032], [6.271, 1.752, 7.032], [3.844, 5.956, 7.032], [0.202, 3.854, 7.032], [-2.225, 8.059, 7.032]]}}], "notes_on_the_results": {"notes": ["the sheet is polar, so its ionisation energy and affinity are those of the side that faces the contact; on the free sheet's far side the vacuum level differs from that side's by −0.74 eV, in r²SCAN", "the sheet is bound by over 2 J/m², so mixed states probably fill its gap, and the barriers only say where the free sheet's edges would lie"]}, "run_times": ["starting structure from the learned potential PET-MAD, 2 runs (75 to 83 atoms): 70 to 85 s each on 16 vCPUs (AMD EPYC).", "r²SCAN+rVV10 relaxation in our DFT code, 2 runs (75 to 83 atoms): 1,141 to 3,350 s each on 16 vCPUs (AMD EPYC, Intel Xeon).", "r²SCAN+rVV10 single point in our DFT code, 2 runs (75 to 83 atoms): 213 to 401 s each on 60 vCPUs (AMD EPYC).", "r²SCAN+rVV10 single points on the whole and its two parts in our DFT code, 2 runs (75 to 83 atoms): 170 to 406 s each on 16 vCPUs (AMD EPYC, Intel Xeon)."]}